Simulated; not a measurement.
{"material": "amorphous Si₅₀Al₃₅Sr₁₅ oxynitride with 11% N", "family": "silicate glasses and oxynitrides", "design": {"base": "Si", "second": "Al", "second_percent": 35, "third": "Sr", "third_percent": 15, "fourth": null, "fourth_percent": 0, "nitrogen": 11}, "nominal_atomic_percent": {"Al": 13.53, "N": 6.75, "O": 54.61, "Si": 19.32, "Sr": 5.8}, "method": "One cell of this glass, which learned potentials quenched from the melt and DFT then relaxed. One cell's values scatter about the glass's. Springs kept the hot anions from pairing. So fast a quench leaves more disorder than a real glass has, and the composition may really crystallise or unmix. VASP then calculated the cells in r²SCAN+rVV10 at one k-point, without spin. A learned potential proposes how the ions follow a strain or a field, and directions in which it slides are pinned. That can leave one cell's modulus a fifth too high. The moduli are Voigt's averages, an upper bound. Neighbours are counted within 1.32 times the cation's usual distance to its three nearest anions, and their means are over the cations. The mean bond length averages each kind of bond's median. The formation energy is from the elements' crystals and molecules, with no correction. The electrons' responses are plain r²SCAN's. The spectrum is of independent electrons on a finer mesh, with the empty bands raised by HSE06's shift. Tauc's line is fitted where α is 30,000 to 200,000 per cm, and no gap is given where it ends well below the cells' lowest transitions. The index is at 633 nm, from ε∞ in a finite field, with that spectrum's dispersion.", "check_against_measurements": {"summary": "Against measurements on dense films and bulk glasses of oxides and oxynitrides, this method's mean error, and its root-mean-square error in a change, were: density 1% low and 5% (45 cases); Young's modulus 18% low and 21% (29 cases); index 1% high and 3% (34 cases); dielectric constant κ 3% low and 37% (76 cases); Tauc gap 13% low and 23% (31 cases, and 1 with no value). Over amorphous materials of all sorts, they were 1% high and 2% for 50 bond lengths, and 1% high and 13% for 53 coordination numbers. No formation energy or thermal conductivity was compared.", "properties": {"density": {"bar": "met", "least_change_taken_as_resolved": "12%"}, "Young's modulus": {"bar": "missed, with an error in a change of 21% (23% among films), against a bar of 11% and 64% for predicting no change", "least_change_taken_as_resolved": "26%"}, "refractive index": {"bar": "missed, with an error in a change of 4.1% among films, against a bar of 3.5% and 19% for predicting no change", "least_change_taken_as_resolved": "7%"}, "dielectric constant κ": {"bar": "missed, with an error in a change of 37% (45% among films), against a bar of 15% and 90% for predicting no change", "least_change_taken_as_resolved": "45%"}, "Tauc gap": {"bar": "missed, with an error in a change of 23%, against a bar of 9% and 39% for predicting no change", "least_change_taken_as_resolved": "26%"}, "mean bond length": {"bar": "missed, with an error in a change of 2.7% among films, against a bar of 2% and 22% for predicting no change", "least_change_taken_as_resolved": "4%"}, "mean coordination number": {"bar": "missed, with an error in a change of 13% (15% among films), against a bar of 10% and 69% for predicting no change", "least_change_taken_as_resolved": "17%"}}}, "atoms_in_the_cell": {"Al": 14, "N": 6, "O": 56, "Si": 19, "Sr": 6}, "density_g_per_cm3": 3.049, "youngs_modulus_gpa": 93.436, "mean_coordination": 4.615, "mean_bond_length_angstrom": 1.957, "formation_energy_ev_per_atom": -2.914, "static_dielectric_constant": 7.168, "refractive_index": 1.635, "tauc_gap_ev": 5.877, "bulk_modulus_gpa": 63.377, "shear_modulus_gpa": 37.247, "electronic_dielectric_constant": 2.632, "hse06_gap_between_levels_at_gamma_ev": 5.151, "failures": [], "structure_from_the_learned_potential": {"cubic_cell_side_angstrom": 11.009, "positions_angstrom": {"Al": [[4.502, 7.805, 9.284], [8.702, 3.313, 2.331], [6.426, 4.872, 6.249], [3.571, 7.07, 1.268], [9.034, 6.175, 8.815], [7.831, 10.79, 6.536], [9.995, 2.162, 10.02], [6.107, 2.958, 0.831], [3.377, 5.516, 10.182], [0.214, 10.319, 10.858], [8.599, 2.752, 7.028], [7.45, 9.015, 8.389], [9.138, 5.334, 5.149], [3.511, 1.408, 1.217]], "N": [[1.329, 6.772, 6.614], [5.886, 4.633, 4.428], [5.342, 7.853, 1.102], [9.79, 2.535, 1.063], [6.934, 9.163, 6.527], [4.233, 6.559, 3.066]], "O": [[3.719, 5.577, 5.676], [10.829, 5.01, 5.224], [2.492, 0.136, 8.25], [3.646, 0.837, 10.569], [6.931, 6.725, 3.034], [10.296, 8.965, 0.329], [2.989, 2.71, 8.359], [8.108, 10.612, 8.314], [10.371, 6.775, 1.765], [1.279, 4.095, 7.07], [7.579, 5.342, 9.221], [0.629, 9.463, 5.619], [4.256, 9.586, 9.229], [10.07, 5.433, 7.64], [8.772, 2.537, 8.751], [3.329, 4.091, 3.535], [4.808, 2.419, 1.77], [8.293, 2.197, 3.709], [4.658, 1.116, 7.087], [0.473, 0.208, 1.385], [3.305, 7.241, 10.492], [3.686, 10.798, 2.087], [10.408, 0.454, 9.855], [5.904, 3.977, 7.659], [6.34, 0.189, 2.655], [8.107, 4.253, 6.145], [7.376, 1.515, 6.539], [9.0, 10.915, 5.216], [0.643, 7.402, 3.956], [6.368, 8.235, 9.607], [7.067, 4.084, 1.886], [6.983, 9.975, 0.394], [1.958, 7.623, 1.81], [4.943, 5.795, 9.397], [7.116, 1.547, 0.516], [1.257, 5.093, 2.474], [6.39, 6.558, 6.534], [1.816, 9.87, 10.385], [5.86, 3.547, 10.233], [2.037, 4.882, 9.418], [9.955, 2.204, 5.904], [2.855, 8.107, 5.308], [0.429, 2.793, 9.237], [8.443, 7.622, 7.896], [9.972, 6.605, 10.169], [8.055, 7.599, 0.616], [3.371, 5.103, 0.922], [10.636, 1.266, 3.517], [3.884, 7.472, 7.635], [8.676, 6.997, 5.334], [8.886, 0.094, 1.902], [8.629, 4.804, 3.5], [4.438, 0.124, 4.495], [2.225, 2.654, 1.658], [2.077, 1.448, 6.156], [5.384, 8.973, 3.536]], "Si": [[3.053, 6.866, 6.426], [7.608, 7.599, 6.377], [6.134, 4.702, 9.114], [0.359, 5.39, 6.732], [1.152, 7.996, 5.402], [9.371, 1.349, 4.613], [5.548, 7.556, 2.753], [4.289, 5.3, 4.143], [3.117, 1.417, 7.376], [10.212, 1.086, 1.862], [1.642, 3.579, 8.606], [3.07, 10.584, 9.715], [0.807, 6.69, 2.476], [7.016, 5.129, 3.22], [2.578, 4.176, 2.035], [4.928, 10.5, 3.128], [6.687, 8.373, 0.244], [9.697, 7.503, 0.444], [7.36, 0.196, 1.369]], "Sr": [[1.554, 9.902, 3.095], [5.795, 2.012, 4.716], [1.219, 3.034, 4.705], [0.132, 0.195, 7.379], [4.432, 9.72, 6.439], [6.348, 1.426, 8.937]]}}, "structure_relaxed_by_dft": {"cubic_cell_side_angstrom": 10.96, "positions_angstrom": {"Al": [[4.491, 7.772, 9.249], [8.673, 3.308, 2.29], [6.399, 4.85, 6.214], [3.532, 7.069, 1.271], [8.985, 6.108, 8.785], [7.825, 10.744, 6.509], [9.969, 2.167, 9.993], [6.044, 2.948, 0.831], [3.331, 5.507, 10.141], [0.217, 10.249, 10.812], [8.589, 2.761, 6.995], [7.437, 8.978, 8.365], [9.109, 5.325, 5.096], [3.46, 1.395, 1.212]], "N": [[1.315, 6.744, 6.621], [5.856, 4.607, 4.399], [5.304, 7.853, 1.112], [9.773, 2.528, 1.038], [6.927, 9.13, 6.507], [4.207, 6.518, 3.043]], "O": [[3.693, 5.544, 5.663], [10.793, 4.994, 5.189], [2.522, 0.135, 8.179], [3.629, 0.854, 10.511], [6.903, 6.705, 3.027], [10.235, 8.884, 0.237], [3.028, 2.711, 8.296], [8.106, 10.57, 8.288], [10.289, 6.77, 1.807], [1.287, 4.052, 7.011], [7.517, 5.302, 9.164], [0.607, 9.444, 5.642], [4.278, 9.559, 9.2], [10.026, 5.364, 7.621], [8.756, 2.555, 8.718], [3.294, 4.059, 3.53], [4.756, 2.403, 1.785], [8.256, 2.195, 3.671], [4.691, 1.103, 7.034], [0.49, 0.168, 1.39], [3.278, 7.229, 10.453], [3.653, 10.731, 2.052], [10.352, 0.454, 9.848], [5.846, 3.951, 7.604], [6.314, 0.161, 2.642], [8.081, 4.246, 6.101], [7.379, 1.516, 6.512], [8.957, 10.855, 5.164], [0.616, 7.387, 3.974], [6.342, 8.177, 9.559], [7.026, 4.074, 1.849], [6.965, 9.945, 0.352], [1.927, 7.62, 1.827], [4.895, 5.779, 9.35], [7.076, 1.558, 0.524], [1.237, 5.084, 2.48], [6.376, 6.534, 6.486], [1.806, 9.821, 10.294], [5.786, 3.524, 10.184], [2.004, 4.873, 9.351], [9.928, 2.195, 5.874], [2.827, 8.081, 5.289], [0.474, 2.718, 9.172], [8.432, 7.579, 7.879], [9.903, 6.458, 10.178], [8.002, 7.553, 0.624], [3.336, 5.073, 0.916], [10.606, 1.265, 3.494], [3.88, 7.457, 7.602], [8.676, 6.989, 5.306], [8.863, 0.084, 1.884], [8.597, 4.786, 3.462], [4.368, 0.141, 4.46], [2.174, 2.627, 1.661], [2.107, 1.446, 6.088], [5.327, 8.93, 3.565]], "Si": [[3.034, 6.838, 6.41], [7.596, 7.577, 6.344], [6.068, 4.672, 9.063], [0.359, 5.349, 6.706], [1.124, 7.971, 5.42], [9.331, 1.345, 4.58], [5.515, 7.529, 2.755], [4.259, 5.267, 4.129], [3.147, 1.418, 7.31], [10.188, 1.082, 1.835], [1.66, 3.549, 8.545], [3.071, 10.545, 9.655], [0.784, 6.68, 2.496], [6.979, 5.104, 3.187], [2.545, 4.152, 2.031], [4.886, 10.449, 3.106], [6.648, 8.342, 0.243], [9.637, 7.434, 0.45], [7.335, 0.196, 1.358]], "Sr": [[1.547, 9.903, 3.178], [5.757, 1.998, 4.714], [1.195, 3.019, 4.667], [0.138, 0.218, 7.401], [4.431, 9.671, 6.396], [6.352, 1.407, 8.909]]}}, "run_times": ["melt and quench on the learned potential PET-MAD-S 1.6, 6 runs (96 to 101 atoms): 3,089 to 5,055 s each on 4 vCPUs (Intel Xeon).", "r²SCAN+rVV10 relaxation in VASP, 6 runs (96 to 101 atoms): 230 to 446 s each on 16 vCPUs (AMD EPYC, Intel Xeon).", "r²SCAN response to a field in VASP, 4 runs (96 to 101 atoms): 760 to 1,560 s each on 16 vCPUs (AMD EPYC, Intel Xeon).", "r²SCAN+rVV10 force constants in VASP, 4 runs (96 to 101 atoms): 470 to 770 s each on 16 vCPUs (AMD EPYC, Intel Xeon).", "r²SCAN+rVV10 elastic constants in VASP, 6 runs (96 to 101 atoms): 582 to 1,218 s each on 16 vCPUs (AMD EPYC, Intel Xeon).", "HSE06 levels in VASP, 4 runs (96 to 101 atoms): 99 to 169 s each on 16 vCPUs (AMD EPYC, Intel Xeon).", "r²SCAN optical spectrum in VASP, 4 runs (96 to 101 atoms): 408 to 960 s each on 16 vCPUs (AMD EPYC, Intel Xeon)."]}